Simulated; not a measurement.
{"material": "amorphous SiO₂/largely crystalline HfO₂ with an oxide layer of 75% Al and 25% Lu", "family": "dipole layers between amorphous silica and largely crystalline hafnia", "design": {"dopant": "Al", "codopant": "Lu", "share": 25}, "added_cations_1e14_per_cm2": {"Al": 5.44, "Lu": 1.81}, "method": "Learned potentials made this structure. NEP89 quenched the two films, and PET-MAD relaxed them, and then, with every mass set to 25 u, melted the middle of the stack at 5000 K, held it at 3200 K for 4.5 ps, cooled it to 1400 K in 9 ps and then to 100 K, and relaxed it. r²SCAN at 500 eV (PAW, Γ point, dipole correction) then relaxed it for up to 12 steps, towards 0.12 eV/Å. Atoms tagged 0 stayed where the potentials put them, and those tagged 2 moved as one body. The undoped stacks' and crystalline oxides' values were calculated beforehand in the DFT code, with the same PAW files. A threshold shift is the vacuum step of a blank, which is the same stack with a layer of HfO₂, less this stack's.", "check_against_measurements": "This method missed its check: for six elements, differences between mean shifts were 0.32 V off, where 0.25 was allowed and predicting no change gives 0.44. That supports a large change's direction, and not its size. The other quantities are unchecked. Measured with Al alone, in other stacks: +40 mV for each 10¹⁴/cm² (Suarez-Segovia et al., IEEE Electron Device Letters), and +0.12 V for 0.56 nm of its oxide (Zheng et al., IEEE Transactions on Electron Devices, 2022). No measured shift was compared for Lu.", "limits": "There is no silicon channel, gate metal or fixed charge, and the layer was put at the interface by hand. The potentials have no explicit long-range electrostatics. PET-MAD's energies favour large dipoles more than r²SCAN's do, so it probably exaggerates differences between layers. The slab's free faces can set its gap. The melt's height is fixed by an assumed volume for each oxide, which the added thickness mostly repeats.", "note": "This is one small glass. Its step scatters from glass to glass by 0.6 to 1.2 V, depending on the layer, so only the mean of many is a prediction. A state's shares are as the DFT code divides it among the atoms, and another division would give other shares.", "zero_of_the_shifts": "The blank only adds HfO₂ to HfO₂, which should shift nothing, yet its vacuum step lies 0.26 ± 0.05 V from that of the stack with no layer, for an unknown cause. So the zero of these shifts is unsure by about that much, and those from the blank were mostly more negative than the measured ones. This layer's mean shift is negative from the blank and positive from the stack with no layer, so the calculation doesn't show which way it moves a threshold.", "threshold_shift_of_all_cells_V": {"mean": -0.041, "standard_error": 0.077, "cells": 127, "mean_from_the_stack_with_no_layer": 0.223}, "r2SCAN": {"vacuum_step_hafnia_less_silica_eV": -0.642, "slab_gap_eV": 4.373, "highest_filled_state_shares": {"O": 0.95, "Si": 0.0, "Hf": 0.05, "Al": 0.0, "Lu": 0.0}, "lowest_empty_state_shares": {"O": 0.45, "Si": 0.05, "Hf": 0.48, "Al": 0.01, "Lu": 0.01}, "threshold_shift_V": -1.002, "largest_force_left_eV_per_angstrom": 0.05, "dopants": {"Al": {"effective_coordination_number": 4.21, "oxygen_bond_angstrom": 1.791, "share_of_its_oxygens_on_Si": 0.37, "share_of_its_oxygens_on_Hf": 0.58}, "Lu": {"effective_coordination_number": 4.7, "oxygen_bond_angstrom": 2.199, "share_of_its_oxygens_on_Si": 0.7, "share_of_its_oxygens_on_Hf": 0.4}}, "Si_O_Si_bridges": 41, "oxygens_on_one_Si": 13, "O_O_bonds": 0}, "structure_from_the_learned_potentials": {"cell_angstrom": [10.5, 10.5, 28.0], "elements": "O Si Si O O Si Si O O Si O O Si O O O O O Si O O O O O O O O O Si O O Si O O O Si Si O O O Si O O O Si O O Si O O Si Si Si O Si O O O O Si O O Si Si Si O Si Si O O O O O O Hf O Hf Hf O O O O Hf Hf O Hf O O O O O O Hf Hf O O Hf Hf O O Hf O O Hf Hf O O O O Hf Hf O O Hf O O Hf O O O O O Hf O O Hf O Hf O Hf O O O O Hf O O O Hf O O O O Hf Al Lu Al O O Al O O Lu O Al O O O O Al O Al O O", "tags": "01110100000101101000111101010101000000001111011110100011100101011101100111221122212122111222121122112212222111121121112212121211122222121122112111111111111111111111", "positions_angstrom": [[0.079, 10.281, 7.359], [8.668, 2.001, 10.682], [7.142, 6.432, 11.77], [1.045, 3.714, 9.538], [1.404, 2.57, 7.155], [7.054, 3.678, 8.666], [5.028, 10.358, 6.724], [2.867, 2.865, 5.045], [10.083, 4.404, 7.379], [9.795, 4.608, 5.768], [2.537, 8.238, 8.128], [8.194, 1.47, 12.136], [1.362, 2.436, 5.534], [0.817, 7.902, 12.09], [4.414, 0.038, 10.786], [9.0, 10.304, 5.2], [7.984, 7.171, 10.575], [5.268, 10.115, 8.303], [1.043, 3.939, 7.955], [8.203, 4.44, 5.416], [8.724, 9.125, 8.878], [3.041, 6.586, 11.509], [3.488, 9.305, 12.939], [0.907, 0.077, 12.194], [4.459, 1.349, 6.42], [9.16, 9.328, 11.515], [0.972, 0.906, 5.144], [4.626, 8.05, 9.84], [0.024, 10.211, 5.722], [9.534, 3.312, 11.136], [4.045, 9.175, 6.19], [4.294, 0.096, 12.411], [6.815, 3.069, 7.199], [0.403, 8.743, 5.2], [2.076, 5.134, 7.56], [9.358, 0.05, 8.412], [3.682, 5.298, 7.782], [0.218, 3.483, 5.007], [10.279, 6.094, 5.318], [7.656, 1.917, 5.081], [4.325, 6.59, 10.504], [1.254, 6.955, 17.923], [5.585, 6.244, 11.401], [0.682, 5.255, 11.788], [0.621, 7.326, 5.941], [3.985, 5.483, 9.359], [3.521, 1.41, 12.946], [5.233, 9.542, 9.82], [6.735, 9.524, 10.516], [2.228, 7.192, 5.73], [9.594, 5.279, 15.564], [4.264, 2.882, 5.891], [7.805, 0.562, 5.945], [8.265, 0.832, 7.49], [0.349, 9.315, 11.423], [6.836, 5.14, 8.99], [7.45, 2.532, 9.715], [6.435, 10.212, 5.941], [4.238, 3.925, 7.149], [1.439, 6.604, 11.343], [4.31, 6.599, 7.029], [7.678, 5.018, 12.236], [3.308, 7.849, 6.739], [0.602, 3.786, 11.094], [1.092, 7.944, 8.778], [9.554, 0.999, 9.728], [7.058, 3.302, 5.628], [8.146, 8.737, 10.331], [1.114, 6.678, 9.761], [5.545, 3.432, 5.012], [0.199, 7.421, 7.525], [1.441, 2.848, 12.023], [2.141, 1.786, 17.504], [6.718, 4.077, 18.367], [4.24, 3.69, 21.467], [0.358, 3.693, 22.942], [5.631, 8.732, 18.944], [5.328, 5.382, 18.858], [5.656, 5.445, 20.984], [3.126, 5.44, 21.179], [2.8, 0.189, 22.99], [3.731, 0.149, 15.469], [6.904, 1.939, 22.568], [3.57, 0.254, 17.491], [8.377, 5.44, 21.18], [6.905, 8.939, 22.568], [5.073, 1.708, 17.095], [3.423, 7.736, 15.293], [5.24, 5.966, 14.646], [8.049, 7.189, 22.991], [5.609, 3.693, 22.94], [5.653, 1.943, 20.982], [1.72, 3.208, 15.906], [1.655, 8.938, 22.569], [10.283, 3.875, 15.15], [9.758, 3.586, 19.358], [1.655, 5.439, 22.57], [4.242, 7.19, 21.469], [9.249, 10.381, 14.802], [7.365, 9.283, 18.039], [1.655, 1.939, 22.568], [0.359, 0.193, 22.941], [1.368, 9.243, 15.256], [9.492, 3.69, 21.468], [9.491, 7.192, 21.468], [0.358, 7.195, 22.944], [0.404, 1.944, 20.984], [4.697, 8.838, 17.201], [10.036, 0.199, 19.324], [8.216, 7.459, 17.569], [0.105, 5.355, 18.775], [3.127, 8.939, 21.18], [10.206, 1.178, 16.837], [5.267, 1.594, 14.959], [8.05, 0.189, 22.99], [9.275, 5.604, 17.177], [8.281, 0.174, 16.841], [4.39, 3.668, 19.384], [2.8, 7.187, 22.992], [3.126, 1.942, 21.178], [8.146, 5.233, 14.846], [8.376, 8.941, 21.18], [1.57, 7.17, 15.981], [2.801, 3.689, 22.993], [1.046, 3.97, 17.679], [9.49, 0.191, 21.466], [9.689, 8.887, 17.187], [6.009, 2.301, 18.766], [4.55, 5.829, 17.023], [4.24, 0.191, 21.467], [5.608, 0.194, 22.94], [0.406, 5.445, 20.985], [8.377, 1.941, 21.178], [5.608, 7.193, 22.943], [0.406, 8.898, 18.828], [0.405, 8.943, 20.984], [10.402, 6.601, 15.11], [4.361, 7.209, 19.433], [6.905, 5.439, 22.569], [5.655, 8.943, 20.985], [2.045, 9.681, 18.23], [7.711, 1.495, 18.154], [8.051, 3.689, 22.992], [0.329, 1.966, 18.616], [4.977, 7.373, 16.141], [7.736, 10.172, 13.372], [3.032, 9.304, 14.599], [6.85, 0.341, 15.463], [1.257, 1.567, 14.612], [1.771, 1.44, 12.899], [3.738, 3.231, 15.34], [6.791, 6.936, 18.801], [8.261, 3.475, 13.414], [5.701, 0.258, 13.2], [0.348, 0.22, 15.377], [7.237, 7.473, 13.088], [2.295, 5.271, 15.556], [6.856, 7.452, 15.968], [9.587, 7.183, 19.306], [4.077, 4.96, 15.492], [4.684, 0.143, 19.253], [6.911, 6.433, 14.489], [6.534, 2.891, 14.298], [0.712, 9.189, 9.804]]}, "structure_after_r2SCAN": {"cell_angstrom": [10.5, 10.5, 28.0], "elements": "O Si Si O O Si Si O O Si O O Si O O O O O Si O O O O O O O O O Si O O Si O O O Si Si O O O Si O O O Si O O Si O O Si Si Si O Si O O O O Si O O Si Si Si O Si Si O O O O O O Hf O Hf Hf O O O O Hf Hf O Hf O O O O O O Hf Hf O O Hf Hf O O Hf O O Hf Hf O O O O Hf Hf O O Hf O O Hf O O O O O Hf O O Hf O Hf O Hf O O O O Hf O O O Hf O O O O Hf Al Lu Al O O Al O O Lu O Al O O O O Al O Al O O", "tags": "01110100000101101000111101010101000000001111011110100011100101011101100111221122212122111222121122112212222111121121112212121211122222121122112111111111111111111111", "positions_angstrom": [[0.079, 10.281, 7.359], [8.651, 1.902, 10.667], [7.14, 6.436, 11.733], [1.017, 3.652, 9.53], [1.404, 2.57, 7.155], [7.041, 3.581, 8.702], [5.028, 10.358, 6.724], [2.867, 2.865, 5.045], [10.083, 4.404, 7.379], [9.795, 4.608, 5.768], [2.537, 8.238, 8.128], [8.236, 1.308, 12.096], [1.362, 2.436, 5.534], [0.783, 7.763, 12.066], [4.473, 0.025, 10.719], [9.0, 10.304, 5.2], [8.046, 7.047, 10.515], [5.268, 10.115, 8.303], [1.043, 3.939, 7.955], [8.203, 4.44, 5.416], [8.721, 9.107, 8.831], [3.036, 6.482, 11.511], [3.574, 9.152, 12.781], [0.913, -0.076, 12.152], [4.459, 1.349, 6.42], [9.16, 9.206, 11.448], [0.972, 0.906, 5.144], [4.545, 8.019, 9.803], [0.024, 10.211, 5.722], [9.43, 3.296, 11.084], [4.045, 9.175, 6.19], [4.338, -0.0, 12.338], [6.815, 3.069, 7.199], [0.403, 8.743, 5.2], [2.076, 5.134, 7.56], [9.358, 0.05, 8.412], [3.682, 5.298, 7.782], [0.218, 3.483, 5.007], [10.279, 6.094, 5.318], [7.656, 1.917, 5.081], [4.302, 6.565, 10.492], [1.479, 6.456, 17.815], [5.599, 6.269, 11.349], [0.68, 5.141, 11.766], [0.621, 7.326, 5.941], [4.0, 5.448, 9.351], [3.524, 1.301, 12.798], [5.23, 9.476, 9.784], [6.728, 9.345, 10.461], [2.228, 7.192, 5.73], [9.873, 4.912, 15.478], [4.264, 2.882, 5.891], [7.805, 0.562, 5.945], [8.265, 0.832, 7.49], [0.338, 9.176, 11.402], [6.877, 5.028, 9.108], [7.405, 2.381, 9.705], [6.435, 10.212, 5.941], [4.238, 3.925, 7.149], [1.436, 6.487, 11.32], [4.31, 6.599, 7.029], [7.545, 5.078, 12.491], [3.308, 7.849, 6.739], [0.541, 3.682, 11.079], [1.109, 7.885, 8.777], [9.605, 0.982, 9.713], [7.058, 3.302, 5.628], [8.161, 8.627, 10.26], [1.148, 6.595, 9.731], [5.545, 3.432, 5.012], [0.199, 7.421, 7.525], [1.274, 2.667, 12.016], [2.326, 1.29, 17.418], [6.936, 3.593, 18.214], [4.479, 3.18, 21.331], [0.597, 3.183, 22.805], [5.829, 8.24, 18.802], [5.544, 4.904, 18.699], [5.895, 4.935, 20.848], [3.365, 4.93, 21.043], [3.039, -0.321, 22.853], [3.92, -0.204, 15.34], [7.143, 1.429, 22.431], [3.756, -0.227, 17.376], [8.616, 4.931, 21.043], [7.144, 8.429, 22.431], [5.261, 1.254, 17.04], [3.653, 7.398, 15.103], [5.457, 5.624, 14.483], [8.288, 6.679, 22.855], [5.848, 3.183, 22.803], [5.892, 1.433, 20.846], [1.953, 2.836, 15.832], [1.894, 8.428, 22.433], [10.55, 3.512, 15.066], [9.979, 3.104, 19.224], [1.894, 4.929, 22.434], [4.48, 6.68, 21.332], [9.413, 9.977, 14.664], [7.578, 8.799, 17.928], [1.894, 1.429, 22.431], [0.598, -0.317, 22.804], [1.552, 8.876, 15.103], [9.731, 3.18, 21.331], [9.73, 6.682, 21.331], [0.597, 6.685, 22.807], [0.643, 1.434, 20.848], [4.939, 8.403, 17.04], [10.274, -0.3, 19.191], [8.415, 6.985, 17.42], [0.339, 4.889, 18.671], [3.366, 8.429, 21.043], [10.371, 0.707, 16.726], [5.45, 1.266, 14.966], [8.289, -0.321, 22.854], [9.527, 5.156, 17.08], [8.48, -0.297, 16.738], [4.613, 3.189, 19.247], [3.038, 6.677, 22.856], [3.365, 1.432, 21.042], [8.419, 4.922, 14.787], [8.615, 8.431, 21.043], [1.837, 6.813, 15.899], [3.04, 3.179, 22.857], [1.312, 3.518, 17.6], [9.729, -0.319, 21.33], [9.895, 8.409, 17.057], [6.241, 1.835, 18.674], [4.809, 5.435, 16.862], [4.479, -0.319, 21.33], [5.847, -0.316, 22.804], [0.645, 4.935, 20.849], [8.616, 1.431, 21.041], [5.847, 6.683, 22.806], [0.61, 8.393, 18.689], [0.644, 8.433, 20.847], [10.675, 6.237, 15.032], [4.572, 6.712, 19.291], [7.144, 4.929, 22.433], [5.894, 8.433, 20.848], [2.25, 9.083, 17.952], [7.925, 1.007, 18.056], [8.29, 3.179, 22.856], [0.527, 1.486, 18.498], [5.226, 6.976, 15.935], [7.772, 9.836, 13.351], [3.201, 8.97, 14.45], [7.021, -0.042, 15.372], [1.416, 1.222, 14.563], [1.79, 1.264, 12.827], [3.971, 2.859, 15.292], [6.999, 6.45, 18.649], [8.315, 3.264, 13.355], [5.754, 0.112, 13.125], [0.512, -0.172, 15.24], [7.29, 7.479, 13.04], [2.537, 4.908, 15.447], [7.102, 7.038, 15.803], [9.805, 6.707, 19.182], [4.315, 4.593, 15.342], [4.85, -0.373, 19.14], [7.152, 6.056, 14.249], [6.687, 2.623, 14.313], [0.7, 9.104, 9.792]]}, "run_times": ["melt and quench of 2 cells with the learned potential PET-MAD, 64 runs (164 atoms): 2,126 to 6,002 s each on 4 vCPUs (AMD EPYC, Intel Xeon).", "r²SCAN relaxation, 128 runs (164 atoms): 113 to 1,000 s each on 16 vCPUs (AMD EPYC, Intel Xeon).", "HSE06 single point, 4 runs (164 atoms): 379 to 558 s each on 16 vCPUs (AMD EPYC)."]}